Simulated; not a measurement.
{"formula": "Rb2CoCl4", "space_group": "Pnma", "property": "surface energy and band edges", "of": {"face": "(0 1 0)", "termination": "Cl, with Rb2CoCl2 at 1.82 Å beneath it as cut"}, "method": {"name": "r²SCAN+U+rVV10 (U = 2.3 eV on Co) on a slab", "program": "dft"}, "notes": ["The cut isn't flat, but goes round some atoms.", "The cut breaks 17.3 Rb–Cl (3.30 to 3.71 Å) bonds per nm², for the two new faces together.", "In the slab, the orbitals that have a U started from the crystal's own filling. The free atoms were slightly shaken. The outer ions' other fillings weren't searched, and one may lie lower.", "The slab is bare and stoichiometric. A learned potential (PET-OMat) chose its cut and starting positions, from which r²SCAN+U+rVV10 relaxed it.", "The remaining notes are on the crystal's structure and ground state.", "In our tests on five chlorides and bromides, the gap in r²SCAN with a U was up to 1.5 eV too narrow.", "r²SCAN+U+rVV10 can choose the wrong magnetic order, or give one to a crystal that really has none."], "caution": "Some of these results are doubtful; see the notes after them.", "values": {"surface_energy_J_per_m2": null, "ionisation_energy_eV": null, "electron_affinity_eV": null}, "structure": {"cell": {"a": 9.251, "b": 7.089, "c": 12.514}, "sites": [["Rb", "4c", 0.0189, 0.25, 0.1742], ["Rb", "4c", 0.3724, 0.25, 0.9129], ["Co", "4c", 0.2746, 0.25, 0.5754], ["Cl", "4c", 0.0184, 0.25, 0.9086], ["Cl", "4c", 0.1839, 0.25, 0.4068], ["Cl", "8d", 0.1767, 0.5064, 0.6538]], "relaxed_in": "r²SCAN+U+rVV10 (U = 2.3 eV on Co)", "starting_structure": "a calculated one from the Materials Project", "slab": {"atoms": 56, "thickness_A": 14.2, "surface_cell": {"a": 9.25, "b": 12.51, "gamma": 90.0}}}, "ground_state": {"method": "r²SCAN+U+rVV10", "program": "dft", "energy_above_hull_meV_per_atom": 1, "magnetic_order": "ferrimagnetic", "kind_of_order_is_decided_in_this_method": false}, "notes_on_the_results": {"notes": ["More than 3.5 Å below the face, neighbouring atoms move 0.6 Å against each other as the slab relaxes, so it may no longer be a piece of this crystal. So its figures are unreliable, and none is given as a value.", "The remaining notes are on the crystal's structure and ground state.", "The crystal's relaxation began in space group Pna2_1 with 28 atoms in the primitive cell, and ended within 0.03 Å of the higher symmetry of space group Pnma.", "The magnetic order is undecided, since the lowest states are too close to rank with confidence.", "The gap depends on the order: in r²SCAN+U+rVV10 and on the same k-points, another state, with opposed spins and no net moment, has a gap that is 0.07 eV wider."], "on_the_method": {"known_error": "None applies, since it gives no value."}}, "run_times": {"this_property": ["The learned potential PET-OMat, first guess at the structure, which DFT may not use (28 atoms): 14 s on 4 vCPUs (AMD EPYC).", "The learned potential PET-OMat, screening and relaxations of candidate slabs, 4 runs: from 1.8 min (at most 96 atoms, 1 face) to 17 min (at most 96 atoms, 13 faces) on 16 vCPUs (AMD EPYC), summing to 30 min.", "r²SCAN+U+rVV10 relaxation in a fixed cell, 12 runs (spin-polarised): from 50 s (28 atoms, 18 k-points, 4 steps) to 7.5 min (84 atoms, 6 k-points, cell with vacuum, 8 steps) on 16 vCPUs (AMD EPYC), summing to 28 min.", "r²SCAN+U+rVV10 single point, 14 runs (spin-polarised): from 19 s (28 atoms, 4 k-points, cell with vacuum) to 2.9 min (84 atoms, 6 k-points, cell with vacuum) on 16 vCPUs (AMD EPYC), summing to 14 min.", "r²SCAN+U+rVV10 single point with band energies, 6 runs (spin-polarised): from 10 s (28 atoms, 8 k-points, bands at 1 k-point) to 6.4 min (84 atoms, 6 k-points, bands at 17 k-points, cell with vacuum) on 16 vCPUs (AMD EPYC), summing to 20 min.", "HSE06 single point with band energies (28 atoms, 8 k-points, bands at 1 k-point, spin-polarised): 56 s on 32 vCPUs (Intel Xeon).", "HSE06 single point, 2 runs (28 atoms, 4 k-points, spin-polarised, cell with vacuum): 14 to 16 min each on 16 vCPUs (AMD EPYC).", "Together these used 33 vCPU-hours.", "These runs were for 5 cuts of its faces together."]}}